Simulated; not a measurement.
{"formula": "RbNCl", "space_group": "P2_1/c", "property": "electric field gradients and quadrupole couplings", "method": {"name": "r²SCAN+rVV10", "program": "dft", "known_error": "In our tests on 74 crystals, 83 quadrupole couplings of various elements lay typically 10% from the measured ones, and within 25% four times in five, though small ones can be far off."}, "notes": ["The gradients are for atoms at rest. Vzz is the tensor's principal value of largest size. A coupling is the size of eQVzz/h, for the isotope's tabulated quadrupole moment Q (Stone, IAEA, INDC(NDS)-0833, 2021).", "The remaining notes are on the crystal's structure and ground state.", "The gap in r²SCAN+rVV10 is typically 20 to 30% too narrow, by our tests."], "structure": {"cell": {"a": 9.894, "b": 4.569, "c": 9.163, "beta": 87.69}, "sites": [["Rb", "4e", 0.1635, 0.2487, 0.3672], ["N", "4e", 0.4633, 0.0585, 0.9679], ["Cl", "4e", 0.1653, 0.7483, 0.1179]], "relaxed_in": "r²SCAN+rVV10", "starting_structure": "a calculated one from the Alexandria database"}, "values": {"sites": {"Rb": {"Vzz_1e21_V_per_m2": 3.55, "asymmetry": 0.04, "isotope": "87Rb", "quadrupole_coupling_size_MHz": 11.5, "highest_NQR_line_MHz": 5.74}, "N": {"Vzz_1e21_V_per_m2": -11.3, "asymmetry": 0.03, "isotope": "14N", "quadrupole_coupling_size_MHz": 5.57, "highest_NQR_line_MHz": 4.22}, "Cl": {"Vzz_1e21_V_per_m2": -0.26, "asymmetry": 0.57, "Vzz_axis": "towards a neighbouring N", "isotope": "35Cl", "quadrupole_coupling_size_MHz": 0.518, "highest_NQR_line_MHz": 0.273}}}, "ground_state": {"method": "r²SCAN+rVV10", "program": "dft", "energy_above_hull_meV_per_atom": 57, "magnetic_order": "none"}, "notes_on_the_results": {"notes": ["By Löwdin's projections, Cl's p orbital along the axis of Vzz holds 1.95 electrons, and the two across it 1.94 each on average. These counts move charge from anions to cations, so they compare only between sites with like neighbours, and to about 0.03 electron. In our tests an imbalance of under 0.2 electron followed the gradient poorly."]}, "run_times": {"this_property": ["r²SCAN+rVV10 single point with electric field gradients (12 atoms, 96 k-points): 11 s on 16 vCPUs (Intel Xeon).", "r²SCAN+rVV10 single point (12 atoms, 96 k-points): 6 s on 16 vCPUs (AMD EPYC).", "Together these used 4.5 vCPU-minutes."]}}